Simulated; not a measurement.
{"property": "how strain changes a hop's barrier", "host": "bcc Ta", "formula": "Ta", "defect": "Cu on a site of Ta paired with a vacancy of Ta", "symbol": "Cu_Ta–v_Ta", "method": "Plane-wave PAW DFT, in a supercell of 128 sites with 4×4×4 k-points, Methfessel–Paxton smearing of 0.2 eV and the defect's own symmetry, at 0 K and without vibrations, dispersion or spin–orbit coupling. The starts are the lowest form and the highest saddle of the lowest path for long-range travel that a search with elastic bands had found in r²SCAN, without strain and with an older build. That path keeps the vacancy within 4.7 Å of the guest. PBEsol relaxed the atoms to 0.005 eV/Å without strain, and to 0.01 at each strain of the series. The saddle, to twice those forces, came from a minimum-mode search on 2×2×2 k-points that tested its curvature and order once but not its ends, and was mostly followed by relaxations across that mode and our own Newton steps along it. r²SCAN and RPBE each moved the atoms again, without strain. Each method has its own lattice and elastic constants, and its cutoff's middle is 390 eV in PBEsol, 450 eV in r²SCAN and 390 eV in RPBE. Each relaxed cell was searched for lower electronic states of that symmetry. A strained one starts from the unstrained structure and magnetic order, so another form may come lower under strain. Dipoles come from the stress less the perfect supercell's, averaged over the defect's own symmetry.", "known_error": "This kind missed its check against measurements. The main methods missed five measured migration volumes, all small and four of them in metals, by 93% of their mean size on average, and one in its sign. PBEsol came within 15% on average of ten activation volumes of diffusion in Cu, Ag, Au and Al, but those are mostly the vacancy's formation. Five interstitials' anisotropies at rest in bcc metals came within 4% on average, though four were measured only as one range. No compound or saddle's anisotropy was checked. The k-mesh suits the barrier and the migration volume, in which its error mostly cancels, but is coarse for each state's own relaxation volume and dipole. ", "definitions": "Strain and stress are positive in tension. The conventional cell's a lies along x and its b in the plane of x and y, and tensors are listed as xx, yy, zz, yz, xz and xy. The elastic dipole is minus the formation energy's slope in the strain, with the atoms' chemical potentials fixed. The relaxation volume is that energy's slope in the pressure, where 1 Å³ is 6.24 meV/GPa. It's the crystal's change of volume at a fixed number of sites. An atom's listed neighbours are only its nearest, and may leave out bonds that are over about a tenth longer. So these volumes and the series leave out the new site that a vacancy's atom may take elsewhere, which its formation volume and enthalpy would include. The barrier is the saddle's energy over the lowest form's, which needn't lie beside it, and leaves out the defect's formation. The migration dipole is the saddle's less the mean over the lowest form's orientations, and a positive migration volume means that pressure raises the barrier. Under biaxial strain the crystal is a film on the named plane with a free face, and under uniaxial stress a bar along the named direction with free sides, both by linear elasticity. Planes or directions that are alike in PBEsol are listed apart where another method tells them apart. They may be alike only by chance. Otherwise that method's state has less symmetry, or a slight distortion was averaged away in PBEsol, and then which of them is singled out is arbitrary. Slopes are for the printed orientation under each equivalent plane or direction. The series takes at each sign the one that lowers the energy most, as if the defect could turn, and does so for the form and the saddle separately, so it gives the easiest copy of this hop, which needn't be enough for long-range travel. The barrier's slopes hold only while a strain splits the lowest form's orientations by less than kT.", "notes": [], "host_crystal": {"space_group": "Im-3m", "a_b_c_Å": {"PBEsol": [3.281, 3.281, 3.281], "r²SCAN": [3.304, 3.304, 3.304], "RPBE": [3.339, 3.339, 3.339]}, "volume_per_atom_Å3": {"PBEsol": 17.65, "r²SCAN": 18.04, "RPBE": 18.61}, "bulk_modulus_GPa": {"PBEsol": 206, "r²SCAN": 201, "RPBE": 186}, "elastic_constants_in_PBEsol_GPa": {"C11": 286, "C12": 166, "C44": 77}}, "lowest_form": {"structure_in_PBEsol": {"point_group_within_0.04_Å": "4mm", "in_words": "One Cu has 8 Ta at 2.79 to 2.81 Å, and lies on a site of Ta, which in the perfect crystal has 8 neighbours at a mean 2.84 Å. A site of Ta, which in the perfect crystal has 8 neighbours at a mean 2.84 Å, is empty, with 8 Ta at 2.68 Å from its middle.", "nearest_atoms_Å": ["Cu -1.68 0.00 0.00", "Ta 0.11 1.54 -1.54", "Ta 3.22 1.55 -1.55", "Ta 0.11 1.54 1.54", "Ta 3.22 1.55 1.55", "Ta 0.11 -1.54 -1.54", "Ta 0.11 -1.54 1.54", "Ta 3.22 -1.55 -1.55", "Ta 3.22 -1.55 1.55", "Ta -3.23 -1.64 -1.64", "Ta -3.23 -1.64 1.64", "Ta -3.23 1.64 -1.64", "Ta -3.23 1.64 1.64"]}, "Bader_charges_and_volumes_in_PBEsol": "Cu -0.81 e and 15.9 Å³", "elastic_dipole_eV": {"PBEsol": [-16.9, -18.0, -18.0, 0.0, 0.0, 0.0], "r²SCAN": [-17.3, -18.2, -18.2, 0.0, 0.0, 0.0], "RPBE": [-15.6, -16.3, -16.3, 0.0, 0.0, 0.0]}, "relaxation_volume_Å3": {"PBEsol": -13.7, "r²SCAN": -14.3, "RPBE": -13.8}}, "saddle": {"structure_in_PBEsol": {"point_group_within_0.04_Å": "-3m", "in_words": "One Cu lies between the sites, with 6 Ta at 2.72 Å. A site of Ta, which in the perfect crystal has 8 neighbours at a mean 2.84 Å, is empty, with 7 Ta at 2.66 to 2.80 Å from its middle. A second has the same distances.", "nearest_atoms_Å": ["Cu 0.00 0.00 0.00", "Ta -2.35 -2.35 -0.73", "Ta 2.35 -0.73 -2.35", "Ta 2.35 2.35 0.73", "Ta 0.73 -2.35 2.35", "Ta -0.73 2.35 -2.35", "Ta -2.35 0.73 2.35", "Ta -2.39 -2.39 2.39", "Ta 2.39 2.39 -2.39", "Ta 2.50 -0.77 0.77", "Ta -2.50 0.77 -0.77", "Ta -0.77 2.50 0.77", "Ta 0.77 0.77 2.50", "Ta 0.77 -2.50 -0.77", "Ta -0.77 -0.77 -2.50"]}, "Bader_charges_and_volumes_in_PBEsol": "Cu -0.56 e and 16.7 Å³", "elastic_dipole_eV": {"PBEsol": [-14.7, -14.7, -14.7, 0.0, 0.0, 0.0], "r²SCAN": [-15.0, -15.0, -15.0, -0.5, -0.5, 0.5], "RPBE": [-13.4, -13.4, -13.4, -0.2, -0.2, 0.2]}, "relaxation_volume_Å3": {"PBEsol": -11.4, "r²SCAN": -12.0, "RPBE": -11.5}}, "hop": {"largest_moves_between_its_ends": "Cu by (1.7, 1.7, -1.7) Å", "barrier_eV": {"PBEsol": 1.05, "r²SCAN": 1.15, "RPBE": 0.95}, "migration_dipole_eV": {"PBEsol": [2.9, 2.9, 2.9, 0.0, 0.0, 0.0], "r²SCAN": [2.9, 2.9, 2.9, -0.5, -0.5, 0.5], "RPBE": [2.7, 2.7, 2.7, -0.2, -0.2, 0.2]}, "migration_volume_Å3": {"PBEsol": 2.3, "r²SCAN": 2.3, "RPBE": 2.3}, "slopes_of_the_barrier": {"meV_per_%_of_biaxial_strain": {"(1 1 0), (1 0 -1), (0 1 -1)": {"PBEsol": -28, "r²SCAN": -19, "RPBE": -24}, "(1 -1 0), (1 0 1), (0 1 1)": {"PBEsol": -28, "r²SCAN": -37, "RPBE": -30}}, "meV_per_%_of_strain_under_uniaxial_stress": {"[1 0 0], [0 1 0], [0 0 1]": {"PBEsol": -8, "r²SCAN": -7, "RPBE": -7}}}, "classical_rates_with_an_assumed_prefactor_of_1e13_per_s": {"at_400_°C": {"log10_of_hops_per_s": {"PBEsol": 5.1, "r²SCAN": 4.4, "RPBE": 5.9}, "factor_at_1_GPa_of_pressure": {"PBEsol": 0.78, "r²SCAN": 0.78, "RPBE": 0.78}, "range_of_the_methods_in_decades": 1.5}}}, "agreement_of_the_methods": "Each of the defect's volumes and slopes has 3 methods. Of the 5 that aren't close to zero, they agree on every sign, and their range is a median 4% of the largest size.", "series_in_PBEsol": {"hydrostatic_pressure": {"volume_change_%": [-1.5, 0.0, 1.5], "pressure_GPa": [3.18, 0.0, -3.0], "lowest_form": {"mean_distance_from_Cu_to_its_8_nearest_Ta_Å": [2.782, 2.801, 2.819], "mean_distance_from_an_empty_site_of_Ta_to_its_neighbours_Å": [2.663, 2.682, 2.702]}, "saddle": {"mean_distance_from_Cu_to_its_6_nearest_Ta_Å": [2.706, 2.723, 2.74], "mean_distance_from_an_empty_site_of_Ta_to_its_neighbours_less_any_that_has_left_its_site_Å": [2.713, 2.73, 2.75]}, "barrier_eV": [1.096, 1.052, 1.009]}, "biaxial_strain_on_(1 1 0)_unless_another_is_named": {"strain_%": [-2.0, -1.0, 0.0, 1.0, 2.0], "stress_GPa": [-6.45, -3.11, 0.0, 2.81, 5.25], "volume_change_per_unit_strain": 0.96, "lowest_form": {"plane": ["(1 1 0)", "(1 1 0)", null, "(0 1 -1)", "(0 1 -1)"], "mean_distance_from_Cu_to_its_8_nearest_Ta_Å": [2.775, 2.788, 2.801, 2.813, 2.824], "mean_distance_from_an_empty_site_of_Ta_to_its_neighbours_Å": [2.653, 2.668, 2.682, 2.694, 2.705]}, "saddle": {"mean_distance_from_Cu_to_its_6_nearest_Ta_Å": [2.683, 2.703, 2.723, 2.742, 2.762], "mean_distance_from_an_empty_site_of_Ta_to_its_neighbours_less_any_that_has_left_its_site_Å": [2.689, 2.71, 2.73, 2.748, 2.765]}, "barrier_eV": [1.083, 1.077, 1.052, 1.023, 0.973]}, "uniaxial_stress_along_[1 0 0]_unless_another_is_named": {"strain_%": [-1.0, 0.0, 1.0], "stress_GPa": [-1.66, 0.0, 1.61], "volume_change_per_unit_strain": 0.26, "lowest_form": {"direction": ["[0 1 0]", null, "[1 0 0]"], "mean_distance_from_Cu_to_its_8_nearest_Ta_Å": [2.798, 2.801, 2.805], "mean_distance_from_an_empty_site_of_Ta_to_its_neighbours_Å": [2.678, 2.682, 2.686]}, "saddle": {"mean_distance_from_Cu_to_its_6_nearest_Ta_Å": [2.72, 2.723, 2.726], "mean_distance_from_an_empty_site_of_Ta_to_its_neighbours_less_any_that_has_left_its_site_Å": [2.727, 2.73, 2.733]}, "barrier_eV": [1.067, 1.052, 1.055]}}, "run_times": ["PBEsol relaxation and search for lower states of the perfect supercell, in the DFT code (128 atoms): 106 s on 32 vCPUs (AMD EPYC).", "PBEsol relaxation and search for lower states, in the DFT code (127 atoms): 899 s on 32 vCPUs (Intel Xeon).", "PBEsol relaxations and searches for lower states under strain of the perfect supercell, in the DFT code, 5 runs (128 atoms): 295 to 1,106 s each on 32 vCPUs (AMD EPYC, Intel Xeon).", "PBEsol relaxations and searches for lower states under strain, in the DFT code, 3 runs (127 atoms): 1,199 to 3,228 s each on 32 vCPUs (Intel Xeon).", "PBEsol saddle search, in the DFT code (127 atoms): 1,254 s on 32 vCPUs (Intel Xeon).", "PBEsol saddle search and search for lower states, in the DFT code (127 atoms): 986 s on 32 vCPUs (Intel Xeon).", "PBEsol saddle searches and searches for lower states under strain, in the DFT code, 3 runs (127 atoms): 1,197 to 4,721 s each on 32 vCPUs (Intel Xeon).", "r²SCAN relaxation and search for lower states of the perfect supercell, in the DFT code (128 atoms): 153 s on 32 vCPUs (AMD EPYC).", "r²SCAN relaxation and search for lower states, in the DFT code (127 atoms): 1,405 s on 32 vCPUs (AMD EPYC).", "r²SCAN saddle search and search for lower states, in the DFT code (127 atoms): 1,440 s on 32 vCPUs (Intel Xeon).", "RPBE relaxation and search for lower states of the perfect supercell, in the DFT code (128 atoms): 99 s on 32 vCPUs (AMD EPYC).", "RPBE relaxation and search for lower states, in the DFT code (127 atoms): 755 s on 32 vCPUs (Intel Xeon).", "RPBE saddle search and search for lower states, in the DFT code (127 atoms): 516 s on 32 vCPUs (AMD EPYC)."]}